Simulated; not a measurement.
{"formula": "KSi2BO6", "space_group": "P2_12_12_1", "property": "orbital make-up of the electronic states", "method": {"name": "r²SCAN, with Löwdin's projections of the states", "program": "our DFT code", "known_error": "In our tests on 61 crystals, our DFT code and VASP agreed within 0.05 eV on a centre and 1 point on a share nine times in ten, but another choice of orbitals often changes a share by 10 to 60% of itself, and typically moves a centre by 0.1 eV, or by 0.3 for an early metal's d and 0.7 for a metal's p."}, "notes": ["Our DFT code projects the states on free atoms' orbitals, made orthogonal by Löwdin's method, and our own script averages over energy, so counts and shares are approximate.", "A shell's centre is the mean energy of the middle 80% of its filled states, over all its element's atoms, and its marks are the means around their 10% and 90% points. Its count includes its share of the bonds, so a formally empty shell has one too.", "What a shell has below the lowest energy that is counted, as in the 2s bands of N, O and F, is left out, so its count can be short.", "Energies are from the valence-band top, and states are counted down to −12 eV, or −17 for K 3p. A shell may have gaps between its marks, so its centre is a mean and needn't be a level. Weight in a distant band can pull a mark far out, and the centre too.", "The shares of the highest filled and the lowest empty state are means over any states that are degenerate with them. Those within 0.3 eV can differ, since a flatter band nearby can outweigh that state.", "The remaining notes are on the crystal's structure and ground state.", "The gap in r²SCAN is typically 20 to 30% too narrow, by our tests."], "caution": "Some of these results are doubtful; see the notes after them.", "values": {"filled_shells": {"K 3p": {"electrons_per_atom": 6.0, "centre_eV": -10.93, "lower_mark_eV": -11.0, "upper_mark_eV": -10.9}, "Si 3p": {"electrons_per_atom": 0.9, "centre_eV": -4.82, "lower_mark_eV": -7.2, "upper_mark_eV": -1.9}, "B 2p": {"electrons_per_atom": 1.1, "centre_eV": -5.45, "lower_mark_eV": -7.2, "upper_mark_eV": -3.2}, "O 2p": {"electrons_per_atom": 5.1, "centre_eV": -2.86, "lower_mark_eV": -6.9, "upper_mark_eV": -0.6}}, "shares_within_0.3_eV_of_the_valence_band_top_percent": {"O 2p": 98, "Si 3p": 1, "the rest": 2}, "shares_within_0.3_eV_of_the_conduction_band_bottom_percent": {"O 2p": 3, "Si 3p": 1, "the rest": 96}, "shares_of_the_highest_filled_state_percent": {"O 2p": 98, "the rest": 1}, "shares_of_the_lowest_empty_state_percent": {"O 2p": 1, "Si 3p": 1, "the rest": 98}}, "structure": {"cell": {"a": 4.705, "b": 9.96, "c": 10.445}, "sites": [["K", "4a", 0.2004, 0.0332, 0.3112], ["Si", "4a", 0.2134, 0.3915, 0.4349], ["Si", "4a", 0.2339, 0.3016, 0.9244], ["B", "4a", 0.2101, 0.2315, 0.6572], ["O", "4a", 0.0136, 0.3043, 0.3408], ["O", "4a", 0.0245, 0.8046, 0.472], ["O", "4a", 0.0454, 0.12, 0.6035], ["O", "4a", 0.1117, 0.255, 0.7891], ["O", "4a", 0.1234, 0.5502, 0.4197], ["O", "4a", 0.1663, 0.357, 0.5851]], "relaxed_in": "r²SCAN", "starting_structure": "a measured one from the Crystallography Open Database"}, "ground_state": {"method": "r²SCAN", "program": "our DFT code", "energy_above_hull_meV_per_atom": 0, "magnetic_order": "none"}, "notes_on_the_results": {"notes": ["The highest energy at which K 3p holds most of the states is −10.83 eV, and the next band begins 1.50 eV above that.", "The rest of the states lies in shells that aren't named, such as most elements' outer s, or in no orbital, as between the atoms. At the conduction-band bottom it is so large that the named shells are a poor description. Most metals' empty p shells aren't projected on, so their neighbours' counts and shares take in part of that weight."]}, "run_times": {"this_property": ["Our DFT code, r²SCAN single point with density of states (40 atoms, 54 k-points, 432-point k-mesh for the density of states): 2.0 min on 16 vCPUs (AMD EPYC)."]}}